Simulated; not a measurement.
{"formula": "AgGa3Al6", "space_group": "Cmc2_1", "property": "electric field gradients and quadrupole couplings", "method": {"name": "r²SCAN", "program": "dft", "known_error": "In our tests on 74 crystals, 83 quadrupole couplings of various elements lay typically 10% from the measured ones, and within 25% four times in five, though small ones can be far off."}, "notes": ["The gradients are for atoms at rest. Vzz is the tensor's principal value of largest size. A coupling is the size of eQVzz/h, for the isotope's tabulated quadrupole moment Q (Stone, IAEA, INDC(NDS)-0833, 2021). A site's number counts its element's sites in the structure's order."], "caution": "Some of these results are doubtful; see the notes after them.", "structure": {"cell": {"a": 7.715, "b": 13.362, "c": 6.841}, "sites": [["Ag", "4a", 0, 0.1704, 0], ["Ga", "4a", 0, 0.4443, 0.278], ["Ga", "8b", 0.246, 0.0879, 0.497], ["Al", "4a", 0, 0.0021, 0.7294], ["Al", "4a", 0, 0.2137, 0.6271], ["Al", "8b", 0.1854, 0.2677, 0.3028], ["Al", "8b", 0.1852, 0.4018, 0.62]], "relaxed_in": "r²SCAN", "starting_structure": "a calculated one from the Alexandria database"}, "values": {"sites": {"Ag": {"Vzz_1e21_V_per_m2": 4.4, "asymmetry": 0.18}, "Ga1": {"Vzz_1e21_V_per_m2": 3.26, "asymmetry": 0.67, "isotope": "69Ga", "quadrupole_coupling_size_MHz": 13.5, "highest_NQR_line_MHz": 7.22}, "Ga2": {"Vzz_1e21_V_per_m2": 4.45, "asymmetry": 0.67, "isotope": "69Ga", "quadrupole_coupling_size_MHz": 18.4, "highest_NQR_line_MHz": 9.87}, "Al1": {"Vzz_1e21_V_per_m2": 0.95, "asymmetry": 0.41, "Vzz_axis": "at 65° to its shortest bond (to Ga)", "isotope": "27Al", "quadrupole_coupling_size_MHz": 3.36, "highest_NQR_line_MHz": 0.977}, "Al2": {"Vzz_1e21_V_per_m2": 1.14, "asymmetry": 0.87, "Vzz_axis": "at 85° to its shortest bond (to Ag)", "isotope": "27Al", "quadrupole_coupling_size_MHz": 4.04, "highest_NQR_line_MHz": 1.09}, "Al3": {"Vzz_1e21_V_per_m2": -0.99, "asymmetry": 0.64, "Vzz_axis": "towards a neighbouring Al", "isotope": "27Al", "quadrupole_coupling_size_MHz": 3.52, "highest_NQR_line_MHz": 0.99}, "Al4": {"Vzz_1e21_V_per_m2": 0.41, "asymmetry": 0.53, "Vzz_axis": "at 88° to its shortest bond (to Ga)", "isotope": "27Al", "quadrupole_coupling_size_MHz": 1.47, "highest_NQR_line_MHz": 0.42}}}, "ground_state": {"method": "r²SCAN", "program": "dft", "energy_above_hull_meV_per_atom": 117, "magnetic_order": "none"}, "notes_on_the_results": {"notes": ["By Löwdin's projections, Al1's p orbital along the axis of Vzz holds 0.65 electrons, and the two across it 0.61 each on average; Al2's p orbital along the axis of Vzz holds 0.67 electrons, and the two across it 0.76 each on average; Al3's p orbital along the axis of Vzz holds 0.70 electrons, and the two across it 0.66 each on average. These counts move charge from anions to cations, so they compare only between sites with like neighbours, and to about 0.03 electron. In our tests an imbalance of under 0.2 electron followed the gradient poorly.", "At Ag, Ga1 and Ga2, a coarser mesh of k-points may change the gradient by up to a quarter, or by 0.04 × 10²¹ V/m² where it is small.", "Where the asymmetry is near 1, Vzz's sign and axis say little."]}, "run_times": {"this_property": ["r²SCAN single point with electric field gradients, 2 runs (20 atoms): 17 s (256 k-points) and 52 s (588 k-points) on 16 vCPUs.", "r²SCAN single point (20 atoms, 256 k-points): 29 s on 16 vCPUs (AMD EPYC).", "Together these used 26 vCPU-minutes."]}}